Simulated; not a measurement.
{"formula": "Ag2Pt3O8", "space_group": "C2/m", "property": "orbital make-up of the electronic states", "method": {"name": "r²SCAN, with Löwdin's projections of the states", "program": "our DFT code", "known_error": "In our tests on 61 crystals, our DFT code and VASP agreed within 0.05 eV on a centre and 1 point on a share nine times in ten, but another choice of orbitals often changes a share by 10 to 60% of itself, and typically moves a centre by 0.1 eV, or by 0.3 for an early metal's d and 0.7 for a metal's p."}, "notes": ["Our DFT code projects the states on free atoms' orbitals, made orthogonal by Löwdin's method, and our own script averages over energy, so counts and shares are approximate.", "A shell's centre is the mean energy of the middle 80% of its filled states, over all its element's atoms, and its marks are the means around their 10% and 90% points. Its count includes its share of the bonds, so a formally empty shell has one too.", "What a shell has below the lowest energy that is counted, as in the 2s bands of N, O and F, is left out, so its count can be short.", "Energies are from the Fermi level, and states are counted down to −12 eV. A shell may have gaps between its marks, so its centre is a mean and needn't be a level. Weight in a distant band can pull a mark far out, and the centre too.", "Densities of states are of both spins, and are converged to about 5%, except beside narrow peaks and in dips. Those at the Fermi level are averaged over about 0.1 eV, so beside a steep edge they take in its tail.", "The rest of the states lies in shells that aren't named, such as most elements' outer s, or in no orbital, as between the atoms. Most metals' empty p shells aren't projected on, so their neighbours' counts and shares take in part of that weight.", "These states are calculated without spin–orbit coupling, which would split Pt 5d.", "The remaining notes are on the crystal's structure and ground state.", "Without a U, r²SCAN can turn an insulating oxide or halide with moments into a metal.", "r²SCAN can give a metal moments that are too large, or that the real one lacks, and can choose the wrong order."], "caution": "The crystal's structure or ground state is in some doubt; see the notes after the results.", "structure": {"cell": {"a": 10.729, "b": 6.199, "c": 5.293, "beta": 106.09}, "sites": [["Ag", "4i", 0.2929, 0, 0.8846], ["Pt", "2a", 0, 0, 0], ["Pt", "4h", 0, 0.2537, 0.5], ["O", "4i", 0.0961, 0, 0.3897], ["O", "4i", 0.3977, 0, 0.5708], ["O", "8j", 0.1066, 0.2202, 0.8722]], "relaxed_in": "r²SCAN", "starting_structure": "a calculated one from the Alexandria database"}, "values": {"filled_shells": {"Ag 4d": {"electrons_per_atom": 9.6, "centre_eV": -2.32, "lower_mark_eV": -4.4, "upper_mark_eV": -0.9}, "Pt 5d": {"electrons_per_atom": 7.5, "centre_eV": -4.18, "lower_mark_eV": -7.4, "upper_mark_eV": -0.9}, "O 2p": {"electrons_per_atom": 4.8, "centre_eV": -4.16, "lower_mark_eV": -7.1, "upper_mark_eV": -0.9}}, "states_at_the_fermi_level_per_eV_per_atom": 0.22, "mean_states_per_eV_per_atom_in_ranges_from_the_fermi_level": {"−1.5 to 0 eV": 0.84, "−0.3 to 0 eV": 0.61, "0 to 0.3 eV": 0.24, "0 to 1.5 eV": 0.1}, "shares_at_the_fermi_level_percent": {"O 2p": 51, "Pt 5d": 25, "Ag 4d": 20, "the rest": 4}, "states_at_the_fermi_level_per_eV_per_atom_of_its_element": {"Ag 4d": 0.28, "Pt 5d": 0.24, "O 2p": 0.18}}, "ground_state": {"method": "r²SCAN", "program": "our DFT code", "energy_above_hull_meV_per_atom": 50, "magnetic_order": "ferromagnetic", "kind_of_order_is_decided_in_this_method": false}, "notes_on_the_results": {"notes": ["Within 1.5 eV of the Fermi level the density of states, per eV and atom and averaged over about 0.1 eV, is highest (1.21) at −1.35 eV. It stays above half of that from −2.83 to −0.68 eV, which reaches beyond those 1.5 eV. Within 1.5 eV of the Fermi level it is lowest (0.000) at +1.25 eV.", "The remaining notes are on the crystal's structure and ground state.", "The magnetic order is undecided, since the lowest states are too close to rank with confidence.", "Spin–orbit coupling takes the ground state's density of states at the Fermi level from 0.22 to 0.28 per eV per atom."]}, "run_times": {"this_property": ["Our DFT code, r²SCAN single point with density of states (13 atoms, 7×7×7 k-mesh, 13×13×13 k-mesh for the density of states, spin-polarised): 98 s on 16 vCPUs (AMD EPYC)."]}}